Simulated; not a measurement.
{"formula": "TiFeSb", "space_group": "F-43m", "property": "orbital make-up of the electronic states", "method": {"name": "r²SCAN, with Löwdin's projections of the states", "program": "our DFT code", "known_error": "In our tests on 61 crystals, our DFT code and VASP agreed within 0.05 eV on a centre and 1 point on a share nine times in ten, but another choice of orbitals often changes a share by 10 to 60% of itself, and typically moves a centre by 0.1 eV, or by 0.3 for an early metal's d and 0.7 for a metal's p."}, "notes": ["Our DFT code projects the states on free atoms' orbitals, made orthogonal by Löwdin's method, and our own script averages over energy, so counts and shares are approximate.", "A shell's centre is the mean energy of the middle 80% of its filled states, over all its element's atoms, and its marks are the means around their 10% and 90% points. Its count includes its share of the bonds, so a formally empty shell has one too.", "Energies are from the Fermi level, and states are counted down to −12 eV, or −17 for Ti 3d, Sb 5s and Sb 5p. A shell may have gaps between its marks, so its centre is a mean and needn't be a level. Weight in a distant band can pull a mark far out, and the centre too.", "Densities of states are of both spins, and are converged to about 5%, except beside narrow peaks and in dips. Those at the Fermi level are averaged over about 0.1 eV, so beside a steep edge they take in its tail.", "The rest of the states lies in shells that aren't named, such as most elements' outer s, or in no orbital, as between the atoms. Most metals' empty p shells aren't projected on, so their neighbours' counts and shares take in part of that weight.", "These states are calculated without spin–orbit coupling, which would split Sb 5p.", "The remaining notes are on the crystal's structure and ground state.", "r²SCAN puts the magnetic metals Cr, Fe and Co too low in energy beside many of their compounds, so one that has been made can seem unstable, most of all where that element is among its competing phases.", "r²SCAN can give a metal moments that are too large, or that the real one lacks, and can choose the wrong order."], "structure": {"cell": {"a": 5.997}, "sites": [["Ti", "4a", 0, 0, 0], ["Fe", "4c", 0.25, 0.25, 0.25], ["Sb", "4b", 0.5, 0.5, 0.5]], "relaxed_in": "r²SCAN", "starting_structure": "a calculated one from the Materials Project"}, "values": {"filled_shells": {"Ti 3d": {"electrons_per_atom": 2.9, "centre_eV": -1.7, "lower_mark_eV": -4.6, "upper_mark_eV": -0.6}, "Fe 3d": {"electrons_per_atom": 6.9, "centre_eV": -2.26, "lower_mark_eV": -4.0, "upper_mark_eV": -0.9}, "Sb 5s": {"electrons_per_atom": 1.6, "centre_eV": -10.35, "lower_mark_eV": -11.1, "upper_mark_eV": -7.8}, "Sb 5p": {"electrons_per_atom": 3.9, "centre_eV": -3.79, "lower_mark_eV": -5.5, "upper_mark_eV": -1.4}}, "states_at_the_fermi_level_per_eV_per_atom": 0.4, "mean_states_per_eV_per_atom_in_ranges_from_the_fermi_level": {"−1.5 to 0 eV": 1.07, "−0.3 to 0 eV": 0.44, "0 to 0.3 eV": 0.49, "0 to 1.5 eV": 0.5}, "shares_at_the_fermi_level_percent": {"Fe 3d": 54, "Ti 3d": 33, "Sb 5p": 4, "the rest": 9}, "states_at_the_fermi_level_per_eV_per_atom_of_its_element": {"Ti 3d": 0.4, "Fe 3d": 0.65, "Sb 5s": 0.004, "Sb 5p": 0.053}}, "ground_state": {"method": "r²SCAN", "program": "our DFT code", "energy_above_hull_meV_per_atom": 22, "magnetic_order": "ferrimagnetic"}, "notes_on_the_results": {"notes": ["Within 1.5 eV of the Fermi level the density of states, per eV and atom and averaged over about 0.1 eV, is highest (3.07) at −1.10 eV. It stays above half of that from −1.23 to −0.98 eV. Within 1.5 eV of the Fermi level it is lowest (0.15) at +0.85 eV."]}, "run_times": {"this_property": ["Our DFT code, r²SCAN single point with density of states (3 atoms, 10×10×10 k-mesh, 19×19×19 k-mesh for the density of states, spin-polarised): 29 s on 4 vCPUs (AMD EPYC)."]}}